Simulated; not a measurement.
{"material": "amorphous SiO₂/largely crystalline HfO₂ with an oxide layer of 75% Zr and 25% Gd", "family": "dipole layers between amorphous silica and largely crystalline hafnia", "design": {"dopant": "Gd", "codopant": "Zr", "share": 75}, "added_cations_1e14_per_cm2": {"Gd": 1.81, "Zr": 5.44}, "method": "Learned potentials made this structure. NEP89 quenched the two films, and PET-MAD relaxed them, and then, with every mass set to 25 u, melted the middle of the stack at 5000 K, held it at 3200 K for 4.5 ps, cooled it to 1400 K in 9 ps and then to 100 K, and relaxed it. r²SCAN in VASP at 420 eV (PAW, Γ point, dipole correction) then relaxed it for up to 12 steps, towards 0.12 eV/Å. Atoms tagged 0 stayed where the potentials put them, and those tagged 2 moved as one body. A threshold shift is the vacuum step of a blank, which is the same stack with a layer of HfO₂, less this stack's. The learned potential is poor for open 4f shells, so it melted Y in place of Gd, and only the DFT relaxation tells the two apart. There Gd is trivalent, with its 4f electrons held in the core, so their levels are left out of the gap. Our DFT code has no PAW file of Eu, Gd or Yb with 4f in the core, so VASP calculated these cells. The undoped ones are our DFT code's.", "check_against_measurements": "This method missed its check: for six elements, differences between mean shifts were 0.32 V off, where 0.25 was allowed and predicting no change gives 0.44. That supports a large change's direction, and not its size. The other quantities are unchecked. Measured with Gd alone, in other stacks: about −0.35 V from a cap of unknown dose, though +0.11 V without the gate's silicon overlayer (Caraveo-Frescas et al., Applied Physics Letters, 2012). No measured shift was compared for Zr.", "limits": "There is no silicon channel, gate metal or fixed charge, and the layer was put at the interface by hand. The potentials have no explicit long-range electrostatics. PET-MAD's energies favour large dipoles more than r²SCAN's do, so it probably exaggerates differences between layers. The slab's free faces can set its gap. The melt's height is fixed by an assumed volume for each oxide, which the added thickness mostly repeats.", "note": "This is one small glass. Its step scatters from glass to glass by 0.6 to 1.2 V, depending on the layer, so only the mean of many is a prediction. A state's shares are of its weight inside VASP's PAW spheres, and another division would give other shares.", "zero_of_the_shifts": "The blank only adds HfO₂ to HfO₂, which should shift nothing, yet its vacuum step lies 0.26 ± 0.05 V from that of the stack with no layer, for an unknown cause. So the zero of these shifts is unsure by about that much, and those from the blank were mostly more negative than the measured ones. This layer's mean shift is negative from the blank and positive from the stack with no layer, so the calculation doesn't show which way it moves a threshold.", "threshold_shift_of_all_cells_V": {"mean": -0.094, "standard_error": 0.072, "cells": 128, "mean_from_the_stack_with_no_layer": 0.171}, "r2SCAN": {"vacuum_step_hafnia_less_silica_eV": -1.14, "slab_gap_eV": 4.053, "highest_filled_state_shares": {"O": 0.95, "Si": 0.0, "Hf": 0.02, "Zr": 0.01, "Gd": 0.02}, "lowest_empty_state_shares": {"O": 0.15, "Si": 0.0, "Hf": 0.66, "Zr": 0.18, "Gd": 0.0}, "threshold_shift_V": 0.686, "largest_force_left_eV_per_angstrom": 0.081, "dopants": {"Gd": {"effective_coordination_number": 5.15, "oxygen_bond_angstrom": 2.268, "share_of_its_oxygens_on_Si": 0.55, "share_of_its_oxygens_on_Hf": 0.36}, "Zr": {"effective_coordination_number": 5.1, "oxygen_bond_angstrom": 2.072, "share_of_its_oxygens_on_Si": 0.39, "share_of_its_oxygens_on_Hf": 0.58}}, "Si_O_Si_bridges": 39, "oxygens_on_one_Si": 18, "O_O_bonds": 0}, "structure_from_the_learned_potentials": {"cell_angstrom": [10.5, 10.5, 30.0], "elements": "O O Si Si Si O O O Si O O Si O O Si O Si O Si Si O O O O O Si O Si O O O O Si O Si Si O O Si O O O O Si O O O O O O Si O O Si O O O O O O Si O Si O Si Si O O O Si Si O O O O O O O Hf O O Hf O Hf O Hf Hf O Hf O Hf Hf O O Hf O O O Hf O O O O O O Hf O O Hf O O Hf O O Hf O Hf O Hf O Hf Hf Hf O Hf O Hf O O O Hf O O O O O O O O O Hf O O Hf O O O O Zr Zr Gd O O Zr O O Zr Gd O Zr O O O Zr O O O", "tags": "11100011100110011011101000011110000000100010011110101111001111101011100022111121112122111221121122212221122111211111211112212211121212112211111211111111111111111111111", "positions_angstrom": [[5.448, 9.075, 11.107], [9.652, 0.719, 10.914], [0.564, 6.172, 11.193], [5.177, 0.056, 7.147], [10.236, 8.836, 7.533], [8.065, 0.122, 8.846], [1.66, 1.423, 16.7], [3.651, 0.377, 10.522], [6.358, 2.671, 11.748], [1.141, 4.42, 7.926], [4.697, 5.555, 5.966], [1.481, 3.228, 11.649], [8.014, 6.144, 15.389], [2.021, 5.082, 5.562], [1.091, 3.98, 6.36], [4.591, 6.504, 11.902], [5.558, 7.808, 12.199], [6.965, 6.523, 7.11], [9.095, 10.033, 9.956], [4.642, 4.009, 9.476], [1.184, 6.457, 9.688], [5.476, 10.496, 8.71], [7.873, 6.928, 9.408], [4.266, 1.364, 6.748], [8.49, 2.088, 7.117], [3.159, 6.142, 6.092], [2.283, 10.496, 5.776], [5.237, 10.496, 10.342], [0.728, 4.537, 11.14], [1.72, 2.206, 10.436], [5.54, 3.884, 10.863], [9.384, 10.019, 6.737], [2.674, 8.983, 6.29], [4.204, 9.258, 6.867], [2.622, 1.268, 6.76], [8.585, 3.684, 6.773], [8.774, 4.814, 7.954], [2.877, 6.382, 7.679], [2.92, 1.516, 9.646], [6.706, 0.15, 6.54], [2.934, 7.616, 5.408], [1.292, 8.655, 7.122], [9.116, 1.076, 13.633], [8.154, 0.487, 7.268], [1.854, 2.555, 6.182], [8.458, 8.968, 10.983], [3.257, 4.828, 9.684], [5.445, 2.826, 13.104], [0.418, 2.309, 12.58], [9.471, 7.399, 7.34], [2.988, 2.25, 16.447], [7.084, 4.106, 6.182], [7.027, 7.116, 11.952], [10.238, 0.793, 12.414], [6.149, 1.211, 11.027], [5.573, 5.24, 14.584], [10.009, 3.853, 5.927], [5.543, 4.683, 8.33], [8.953, 8.352, 14.507], [9.473, 6.444, 11.296], [8.218, 7.356, 10.921], [6.35, 4.722, 17.021], [9.195, 7.2, 15.686], [2.164, 1.002, 8.32], [6.89, 5.019, 15.533], [2.068, 5.464, 8.742], [9.136, 1.075, 16.734], [4.117, 2.52, 9.173], [2.866, 3.532, 12.35], [8.352, 6.4, 7.972], [6.032, 5.204, 6.856], [10.206, 9.215, 9.113], [9.356, 3.255, 22.947], [1.85, 10.116, 22.328], [9.801, 1.717, 21.097], [3.524, 2.977, 17.868], [9.115, 5.093, 17.949], [2.651, 5.716, 16.651], [3.293, 8.516, 22.777], [2.784, 3.345, 15.307], [2.92, 5.663, 13.955], [2.97, 5.213, 18.526], [9.935, 8.599, 24.592], [5.91, 3.635, 21.73], [1.881, 1.521, 24.253], [3.062, 1.479, 22.59], [1.455, 4.925, 15.091], [4.958, 5.645, 21.753], [8.299, 8.308, 18.952], [4.11, 3.298, 22.743], [8.668, 1.336, 22.743], [0.468, 0.162, 20.583], [0.29, 1.814, 18.875], [6.792, 4.672, 23.488], [5.924, 10.482, 21.686], [8.306, 2.862, 18.604], [9.747, 6.949, 22.706], [7.194, 7.662, 24.518], [5.918, 6.536, 23.567], [1.507, 9.724, 18.938], [9.861, 10.091, 22.452], [1.486, 3.471, 22.454], [1.962, 8.567, 24.407], [6.64, 1.005, 19.989], [2.402, 4.862, 20.633], [0.607, 6.842, 24.167], [1.704, 6.731, 22.468], [4.262, 10.401, 18.579], [5.639, 7.233, 20.568], [1.956, 1.569, 20.807], [1.874, 4.946, 24.476], [3.18, 8.509, 18.763], [6.799, 8.982, 20.398], [7.862, 3.1, 12.163], [7.869, 0.947, 18.472], [3.563, 8.425, 20.726], [8.701, 5.159, 22.708], [10.141, 4.898, 20.993], [0.843, 3.265, 20.447], [0.164, 9.724, 15.725], [4.842, 1.852, 19.101], [3.004, 5.092, 22.768], [0.493, 3.304, 24.148], [4.519, 1.442, 21.039], [8.364, 8.459, 23.113], [9.877, 1.339, 24.435], [0.83, 8.333, 13.915], [6.774, 1.956, 22.389], [7.601, 4.453, 20.971], [7.36, 10.252, 23.111], [0.423, 0.162, 17.443], [9.897, 5.13, 24.488], [9.828, 7.914, 20.214], [5.378, 8.307, 22.33], [7.386, 6.87, 22.082], [1.796, 6.94, 18.966], [3.923, 6.682, 23.828], [4.289, 10.44, 23.015], [4.365, 6.656, 19.024], [9.378, 10.17, 19.104], [10.024, 3.375, 17.589], [6.126, 1.588, 17.489], [0.557, 10.017, 12.838], [0.669, 10.189, 24.041], [4.25, 8.436, 16.965], [5.485, 3.707, 19.682], [2.53, 8.502, 14.634], [9.048, 7.856, 17.152], [8.717, 10.272, 15.132], [7.378, 4.678, 18.855], [4.066, 7.177, 15.124], [7.112, 6.688, 19.245], [7.633, 3.626, 15.012], [4.341, 4.78, 12.851], [0.042, 4.781, 13.546], [1.092, 4.205, 18.598], [5.349, 10.109, 16.815], [5.877, 2.242, 15.146], [10.417, 3.521, 15.659], [0.66, 6.538, 20.609], [7.115, 9.613, 17.697], [1.169, 7.12, 12.34], [5.355, 8.228, 13.727], [9.281, 3.395, 13.721], [6.701, 0.238, 15.216], [4.123, 1.167, 15.944], [0.222, 6.72, 15.344]]}, "structure_after_r2SCAN": {"cell_angstrom": [10.5, 10.5, 30.0], "elements": "O O Si Si Si O O O Si O O Si O O Si O Si O Si Si O O O O O Si O Si O O O O Si O Si Si O O Si O O O O Si O O O O O O Si O O Si O O O O O O Si O Si O Si Si O O O Si Si O O O O O O O Hf O O Hf O Hf O Hf Hf O Hf O Hf Hf O O Hf O O O Hf O O O O O O Hf O O Hf O O Hf O O Hf O Hf O Hf O Hf Hf Hf O Hf O Hf O O O Hf O O O O O O O O O Hf O O Hf O O O O Zr Zr Gd O O Zr O O Zr Gd O Zr O O O Zr O O O", "tags": "11100011100110011011101000011110000000100010011110101111001111101011100022111121112122111221121122212221122111211111211112212211121212112211111211111111111111111111111", "positions_angstrom": [[5.422, 9.091, 11.11], [9.624, 0.729, 10.878], [0.514, 6.177, 11.175], [5.177, 0.056, 7.147], [10.236, 8.836, 7.533], [8.065, 0.122, 8.846], [1.337, 1.277, 16.575], [3.625, 0.399, 10.524], [6.285, 2.669, 11.735], [1.141, 4.42, 7.926], [4.697, 5.555, 5.966], [1.418, 3.195, 11.626], [7.77, 6.151, 15.414], [2.021, 5.082, 5.562], [1.091, 3.98, 6.36], [4.492, 6.586, 12.031], [5.526, 7.857, 12.232], [6.965, 6.523, 7.11], [9.084, 10.021, 9.95], [4.619, 4.022, 9.461], [1.159, 6.449, 9.674], [5.476, 10.496, 8.71], [7.833, 6.946, 9.388], [4.266, 1.364, 6.748], [8.49, 2.088, 7.117], [3.159, 6.142, 6.092], [2.283, 10.496, 5.776], [5.205, 10.502, 10.334], [0.739, 4.55, 11.149], [1.637, 2.197, 10.392], [5.48, 3.904, 10.863], [9.384, 10.019, 6.737], [2.674, 8.983, 6.29], [4.204, 9.258, 6.867], [2.622, 1.268, 6.76], [8.585, 3.684, 6.773], [8.774, 4.814, 7.954], [2.877, 6.382, 7.679], [2.884, 1.532, 9.65], [6.706, 0.15, 6.54], [2.934, 7.616, 5.408], [1.292, 8.655, 7.122], [8.999, 1.047, 13.539], [8.154, 0.487, 7.268], [1.854, 2.555, 6.182], [8.447, 8.954, 10.979], [3.254, 4.862, 9.706], [5.37, 2.818, 13.08], [0.348, 2.306, 12.566], [9.471, 7.399, 7.34], [2.671, 2.096, 16.347], [7.084, 4.106, 6.182], [6.965, 7.116, 11.936], [10.181, 0.789, 12.387], [6.11, 1.221, 11.005], [5.43, 5.174, 14.491], [10.009, 3.853, 5.927], [5.543, 4.683, 8.33], [8.622, 8.347, 14.453], [9.415, 6.408, 11.246], [8.168, 7.346, 10.909], [6.096, 4.439, 16.854], [8.983, 7.207, 15.603], [2.164, 1.002, 8.32], [6.742, 4.948, 15.449], [2.068, 5.464, 8.742], [8.872, 0.987, 16.653], [4.068, 2.545, 9.161], [2.83, 3.406, 12.309], [8.352, 6.4, 7.972], [6.032, 5.204, 6.856], [10.206, 9.215, 9.113], [9.046, 3.054, 22.789], [1.54, 9.914, 22.17], [9.524, 1.52, 20.966], [3.212, 2.801, 17.781], [8.804, 4.912, 17.807], [2.374, 5.624, 16.581], [2.982, 8.314, 22.619], [2.565, 3.247, 15.244], [2.75, 5.54, 13.877], [2.655, 5.053, 18.435], [9.624, 8.398, 24.434], [5.601, 3.43, 21.609], [1.57, 1.319, 24.095], [2.751, 1.278, 22.432], [1.268, 4.871, 15.018], [4.658, 5.455, 21.609], [7.996, 8.162, 18.829], [3.799, 3.096, 22.585], [8.357, 1.135, 22.584], [0.172, -0.036, 20.449], [0.005, 1.648, 18.743], [6.481, 4.47, 23.33], [5.609, 10.284, 21.558], [8.039, 2.694, 18.515], [9.436, 6.748, 22.548], [6.883, 7.461, 24.36], [5.608, 6.334, 23.408], [1.212, 9.547, 18.795], [9.551, 9.889, 22.294], [1.175, 3.27, 22.296], [1.651, 8.366, 24.249], [6.341, 0.799, 19.882], [2.098, 4.672, 20.5], [0.297, 6.64, 24.009], [1.394, 6.53, 22.31], [3.961, 10.239, 18.438], [5.349, 7.038, 20.421], [1.658, 1.377, 20.659], [1.563, 4.745, 24.318], [2.903, 8.346, 18.619], [6.48, 8.791, 20.249], [7.791, 3.121, 12.073], [7.575, 0.798, 18.383], [3.272, 8.271, 20.574], [8.39, 4.958, 22.55], [9.833, 4.696, 20.859], [0.528, 3.06, 20.311], [-0.107, 9.652, 15.578], [4.517, 1.662, 18.998], [2.694, 4.891, 22.61], [0.182, 3.102, 23.99], [4.222, 1.255, 20.925], [8.053, 8.257, 22.955], [9.566, 1.137, 24.277], [0.686, 8.36, 13.896], [6.47, 1.761, 22.263], [7.292, 4.264, 20.84], [7.05, 10.051, 22.953], [0.118, 0.002, 17.334], [9.587, 4.928, 24.33], [9.509, 7.751, 20.091], [5.067, 8.106, 22.172], [7.076, 6.678, 21.934], [1.517, 6.781, 18.874], [3.612, 6.481, 23.67], [3.978, 10.238, 22.857], [4.067, 6.467, 18.902], [9.073, 10.022, 19.009], [9.739, 3.209, 17.453], [5.828, 1.446, 17.437], [0.514, 10.024, 12.799], [0.358, 9.987, 23.883], [4.061, 8.278, 16.88], [5.195, 3.503, 19.569], [2.382, 8.504, 14.606], [8.908, 7.794, 17.105], [8.4, 10.278, 14.999], [7.09, 4.489, 18.754], [3.933, 7.121, 14.96], [6.824, 6.521, 19.08], [7.507, 3.593, 14.907], [4.237, 4.74, 12.764], [-0.138, 4.783, 13.483], [0.772, 4.052, 18.486], [5.087, 10.0, 16.654], [5.531, 2.377, 15.251], [10.258, 3.45, 15.568], [0.33, 6.354, 20.463], [6.867, 9.481, 17.539], [1.069, 7.149, 12.325], [5.351, 8.327, 13.762], [9.142, 3.36, 13.648], [6.454, 0.346, 15.14], [3.824, 1.029, 15.852], [-0.002, 6.727, 15.211]]}, "run_times": ["melt and quench of 2 cells with the learned potential PET-MAD, 64 runs (167 atoms): 2,199 to 8,080 s each on 4 vCPUs (AMD EPYC, Intel Xeon).", "r²SCAN relaxation in VASP, 128 runs (167 atoms): 835 to 5,429 s each on 16 vCPUs (AMD EPYC, Intel Xeon).", "HSE06 single point in VASP, 4 runs (167 atoms): 1,705 to 3,071 s each on 16 vCPUs (AMD EPYC, Intel Xeon)."]}